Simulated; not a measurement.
{"formula": "EuYPd2", "space_group": "Amm2", "property": "Mössbauer parameters", "of": {"nucleus": "151Eu"}, "method": {"name": "r²SCAN", "program": "dft", "known_error": "In our tests its isomer shifts missed 26 measured ones by 1.3 mm/s on average, of a range of 14."}, "notes": ["The parameters are for atoms at rest. Velocities are for the γ ray of 21.54 keV. The coupling is eQVzz, for the ground level's tabulated quadrupole moment Q of +903 mb (Stone, IAEA, INDC(NDS)-0833, 2021).", "The isomer shift is against EuF₃, from the density at the nucleus by a straight line that is fitted to the measured shifts of 26 sites. It spreads the shifts of Eu(II) about half as widely again as they are measured. For Eu(III) it has held only in oxides and a fluoride. Beside Cl and Br, r²SCAN left that ion partly divalent, and its shift 4 mm/s too low. We haven't compared this nucleus's calculated couplings with measured ones.", "Spin–orbit coupling is left out, which can move the gradients at and beside Eu. In our tests it moved some heavy elements' by next to nothing, and Bi's in Bi₂Se₃ by over half.", "The gradients are those of the magnetic state, whose order, uneven filling of the orbitals or slight distortion can give a site a gradient or an asymmetry that the structure's symmetry forbids.", "In a metal, Eu that is really trivalent or of intermediate valence can come out too nearly divalent, with a shift that is several mm/s too low.", "The remaining notes are on the crystal's structure and ground state.", "r²SCAN puts Eu's filled 4f levels too high, which narrows the gap of a compound of divalent Eu or closes it, and its volume can be 5% too small. It also binds trivalent Eu too weakly, by about 0.6 eV for each Eu atom beyond its usual error, in our test against measurement.", "r²SCAN can choose the wrong magnetic order in a metal."], "caution": "The crystal's structure or ground state is in some doubt; see the notes after the results.", "structure": {"cell": {"a": 4.441, "b": 3.876, "c": 10.91}, "sites": [["Eu", "2a", 0, 0, 0], ["Y", "2b", 0.5, 0, 0.276], ["Pd", "2a", 0, 0, 0.7254], ["Pd", "2b", 0.5, 0, 0.5607]], "relaxed_in": "r²SCAN", "starting_structure": "a calculated one from the Open Quantum Materials Database"}, "values": {"sites": {"Eu": {"isomer_shift_mm_per_s": -4.1, "quadrupole_coupling_mm_per_s": 2.65, "Vzz_1e21_V_per_m2": 2.11, "asymmetry": 0.06, "Vzz_axis": "along b"}}}, "ground_state": {"method": "r²SCAN", "program": "dft", "energy_above_hull_meV_per_atom": 26, "magnetic_order": "antiferromagnetic", "kind_of_order_is_decided_in_this_method": false}, "notes_on_the_results": {"notes": ["No hyperfine field is given, since in our tests at Eu and Gd its contact part was 3 to 8 times the whole measured field.", "The remaining notes are on the crystal's structure and ground state.", "Another structure of this formula, one from Alexandria in space group P4/mmm, lies 8 meV per atom below the crystal.", "The magnetic order is undecided, since the lowest states are too close to rank with confidence."]}, "run_times": {"this_property": ["r²SCAN single point with electric field gradients, 2 runs (8 atoms, spin-polarised): 2.3 min (1,029 k-points) and 4.4 min (2,304 k-points) on 16 vCPUs (Intel Xeon)."]}}